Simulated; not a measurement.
{"formula": "TlP3O9", "space_group": "Cc", "property": "refractive index and optical absorption", "method": {"name": "r²SCAN by independent particles, moved to HSE06's gap, without excitons, local fields, phonons or spin–orbit coupling", "program": "dft", "known_error": "In our tests on 54 crystals with direct gaps over 1.2 eV, it missed the refractive index measured below the gap by 3% on average, while Abbe numbers were about a quarter too high, and absorption near the edge was often only half the measured."}, "notes": ["If p, d or f levels of Tl form a band edge, spin–orbit coupling mixes them, which can brighten a weak or forbidden transition, though not one that parity forbids, and can shrink the spread between polarisations.", "The remaining notes are on the crystal's structure and ground state.", "The gap in r²SCAN is typically 20 to 30% too narrow, by our tests."], "structure": {"cell": {"a": 13.794, "b": 6.709, "c": 9.791, "beta": 128.6}, "sites": [["Tl", "4a", 0, 0.233, 0], ["P", "4a", 0.1452, 0.4171, 0.8264], ["P", "4a", 0.2529, 0.0808, 0.7701], ["P", "4a", 0.351, 0.3949, 0.6677], ["O", "4a", 0.0479, 0.3385, 0.8343], ["O", "4a", 0.1012, 0.4982, 0.155], ["O", "4a", 0.1266, 0.0325, 0.605], ["O", "4a", 0.2268, 0.4183, 0.4721], ["O", "4a", 0.2445, 0.2479, 0.8797], ["O", "4a", 0.3304, 0.184, 0.7189], ["O", "4a", 0.3299, 0.0817, 0.3954], ["O", "4a", 0.3529, 0.4462, 0.2764], ["O", "4a", 0.4622, 0.3803, 0.6757]], "relaxed_in": "r²SCAN", "starting_structure": "a guess, made by putting other elements into another crystal's structure, and relaxing or resizing it with learned potentials"}, "values": {"refractive_index_at_long_wavelengths": 1.65, "electronic_permittivity": 2.73, "refractive_index_at_589_nm": 1.67, "refractive_index_at_589_nm_by_polarisation": {"at 62° from a": 1.66, "along b": 1.67, "at 23° from c": 1.68}, "birefringence_at_long_wavelengths": 0.015, "birefringence_at_589_nm": 0.018, "abbe_number": 46, "onset_of_direct_absorption_at_1_per_μm_eV": 4.99, "onset_above_band_gap_eV": 0.19, "onset_of_direct_absorption_at_10_per_μm_eV": 5.44, "direct_absorption_at_589_nm_per_μm": 0, "efficiency_of_an_ideal_solar_cell_0.5_μm_thick_by_direct_absorption_percent": 0.0}, "ground_state": {"method": "r²SCAN", "program": "dft", "energy_above_hull_meV_per_atom": 0, "magnetic_order": "none"}, "notes_on_the_results": {"notes": ["Every transition is moved up by 1.19 eV, which makes the least direct gap 4.80 eV, as in HSE06. That is also its band gap.", "The transition across r²SCAN's least direct gap, at Γ, is forbidden or nearly so: its Kane energy 2|p|²/m is under 0.01 eV. The first transition at that point whose mean Kane energy is 1 eV or more lies 1.64 eV higher.", "Some polarisation reaches 1 per μm at 4.94 eV, and at 5.17 eV all of them do, a spread of 0.23 eV. The first polarisation lies along a and the last nearly perpendicular to the ab plane, 87° apart.", "Up to 12 eV, the mean ε₂, smoothed by 0.1 eV, has peaks of 1.3 at 5.7 eV, 0.56 at 8.9 eV and 3.6 at 11.1 eV.", "The onsets share the error of HSE06's gap. In our tests on crystals other than halides to which it gave 4 to 6 eV, HSE06 missed 14 measured band gaps by 0.4 eV on average, nearly always too narrow, and 28 edges of absorption by as much, either way."]}, "run_times": {"this_property": ["HSE06 single point with band energies (26 atoms, 18 k-points, bands at 6 k-points): 43 s on 16 vCPUs (Intel Xeon).", "r²SCAN single point with independent-particle optics (26 atoms, 48 k-points, 12-point k-mesh for the optics, 159 bands, k·p interpolation between the k-points): 68 s on 4 vCPUs (Intel Xeon).", "r²SCAN single point with independent-particle optics (26 atoms, 48 k-points, 1 k-point for the optics, 45 empty bands): 50 s on 4 vCPUs (Intel Xeon).", "Together these used 19 vCPU-minutes."]}}